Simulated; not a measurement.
{"material": "amorphous Hf₂Si₂O₅N₂", "defect": "Ru in place of Hf", "method": "These results are calculated by density functional theory, in the hybrid HSE06 unless a key names another functional. The film is modelled by 6 periodic cells, with no surface, which were chosen from 12 for a low energy, a wide gap and few dangling bonds. First the learned potential PET-MAD-S 1.6 quenched them from the melt at about 70 K/ps, with springs to keep hot anions from pairing. r²SCAN then aged each by keeping whichever of over 100 local disturbances lowered it, and r²SCAN+rVV10 relaxed it to zero stress. Plain r²SCAN then relaxed its atoms once more. Each site is a random Hf atom of a cell. The film only relaxes about the defect, and isn't melted or annealed with it, so an impurity that was there during growth may be bonded otherwise. Our plane-wave PAW DFT code relaxed each charge at fixed volume and spin, first in r²SCAN (500 eV) from distorted starts and from the neighbouring charges' structures, and then in HSE06 (450 eV) from the best of those, and at some sites also from the bond that two holes make in the cell with nothing added, at Γ. Spin–orbit coupling and zero-point motion are left out. Charged cells have Kumagai and Oba's correction, and vertical levels that of Gake et al., both in our own code, with the film's dielectric constants from perturbation theory in r²SCAN, at Γ in one to three of its cells. A carrier that is trapped away from the defect gets a point charge of its own, even in a neutral cell. Where such a neutral has one pair and no spin, the defect's point charge is shifted by the dipole of the ions' moves. With a distant carrier the correction is rough, and can be off by more than the error stated below.", "known_error": "In our tests, mostly on vacancies, H and main-group guests in oxides and nitrides, a site's thermodynamic level in HSE06 moved by 0.05 eV in VASP at the same structures (root mean square), by 0.2 in a cell four times as large, and by 0.2 with 60% more starts, which moved a mean of six sites by 0.1. Most hardly moved, and a few by 1 eV or more. Those starts moved HSE06's vertical levels by 0.4 eV, and formation energies in both HSE06 and r²SCAN by 0.2, apart from two sites in Si₃N₄. Where we compared them, HSE06's gaps of such cells lay from about 1.5 eV under measured ones (SiO₂ and AlN) to about 1 over (Nb₂O₅), so whether a level near an edge is in a real film's gap isn't settled.", "check_against_measurements": "We found no measured level of an identified defect in an amorphous nitride. In HSE06, eleven vertical levels in amorphous oxides were 0.9 eV from measured absorption, photoemission and detrapping energies (root mean square), which misses our bar of 0.6, though an absorption also has the attraction that these leave out. The error in a change was 1.2 eV, against 2.1 for predicting none. HSE06's thermodynamic levels in two silicate glasses failed against redox potentials in melts: under 80% of pairs were in order, and changes were worse than predicting none. A melt compensates each charge and these cells don't, and the errors follow the defect's charge, by about 1 eV for each unit.", "definitions": "A level is the Fermi level at which two relaxed charges are equal in energy, whatever barrier lies between them. A vertical level keeps the atoms of its first charge, and has no attraction between electron and hole. Each method's edges are its own highest filled and lowest empty levels of the same cell with nothing added. They can be tail states, and they and the film's own traps can lie on the miscoordinated atoms that a fast quench leaves. U is the level at which a charge gains an electron less that at which it loses one. It is given only at sites where every carrier is on or beside the defect, and the spin on the Ru changes in both steps with no bond between anions made or broken, so its mean needn't be the difference of the mean levels. A carrier counts as spread if under about half of it lies in a sphere of 15 atoms' volume. So small a cell can't hold a shallow, hydrogen-like state. A state with no unpaired electron is spin-restricted. Each method has its own state of each charge, which is the lowest that it found before any correction, except that one with a spread carrier has to be 0.7 eV lower to count, and one with a carrier trapped elsewhere 0.5 eV. Charges that weren't tried can be lower, as the film itself can trap further carriers. A bond is any contact within 0.45 Å of the covalent radii's sum that no third atom bridges at over 80°. But two cations, or two anions, that have two N or O neighbours in common count as bonded only if they share a filled orbital near the gap. Formation energies have the Fermi level at the method's own valence edge, and exchange atoms with hcp Ru and hcp Hf. They leave out what the glass itself gained, where undoing the defect shows a gain. If the Ru held all the change, its formal valence would be the charge plus 4. An atom's spin or share is that in its Voronoi cell. Where a state lists contacts between the film's cations, two that have an N or O neighbour in common appear only if they share a filled orbital near the gap. A real bond can be missing from that list.", "charges_tried": ["+2", "+1", "0", "−1", "−2"], "site": "1 of 6", "place_angstrom": [1.74, 9.05, 3.22], "bonds_of_the_Hf_that_was_there_in_r2scan": "O at 1.98, O at 2.02, O at 2.04, O at 2.12, N at 2.21, O at 2.56 Å", "the_host_cells_atoms_by_number_of_bonds_in_r2scan": {"Hf": {"5": 2, "6": 12, "7": 4, "8": 2}, "N": {"3": 13, "4": 7}, "O": {"2": 14, "3": 32, "4": 4}, "Si": {"4": 19, "5": 1}}, "structure_before_relaxing_made_from_the_r2scan_host": {"lattice_angstrom": [[10.863, -0.011, -0.057], [-0.015, 11.334, -0.1], [-0.055, -0.101, 10.907]], "positions_angstrom": {"Hf1": [5.56, 5.99, 1.09], "Hf2": [10.49, 3.2, 0.88], "Hf3": [9.52, 10.22, 4.13], "Hf4": [0.62, 1.36, 3.34], "Hf5": [0.44, 8.53, 8.6], "Hf6": [5.23, 2.88, 7.37], "Hf7": [8.93, 10.75, 7.78], "Hf8": [5.59, 2.89, 0.11], "Hf9": [8.07, 7.49, 9.51], "Hf10": [2.62, 6.98, -0.05], "Hf11": [9.38, 11.02, 0.49], "Hf12": [0.85, 6.94, 5.87], "Hf13": [4.26, 0.03, 8.98], "Hf14": [10.67, 5.39, 9.51], "Hf15": [6.47, 11.1, 5.69], "Hf16": [3.27, 2.99, 2.27], "Hf17": [4.59, 8.29, 8.82], "Hf18": [2.56, 3.46, 9.36], "Hf19": [7.2, 9.18, 2.26], "N20": [7.0, 2.75, 9.11], "N21": [5.1, 4.14, 2.03], "N22": [2.23, 5.58, 9.17], "N23": [4.67, 9.85, 10.13], "N24": [9.68, 6.85, 2.06], "N25": [2.04, 5.26, 6.29], "N26": [10.22, 7.36, 10.27], "N27": [6.91, 11.38, 7.78], "N28": [9.02, 3.53, 5.25], "N29": [5.99, 0.71, 10.44], "N30": [1.25, 2.93, 7.61], "N31": [9.37, 4.76, 0.18], "N32": [6.93, 4.03, 6.92], "N33": [4.03, 9.88, 7.51], "N34": [10.29, 5.86, 4.64], "N35": [5.71, 10.43, 1.79], "N36": [9.92, 0.91, 4.51], "N37": [3.99, 7.01, 7.16], "N38": [10.77, 8.49, 4.27], "N39": [1.44, 8.73, 6.78], "O40": [5.97, 8.06, 5.44], "O41": [4.52, 6.98, 10.51], "O42": [7.49, 5.12, 2.25], "O43": [2.63, 1.54, 3.88], "O44": [8.59, 0.45, 9.8], "O45": [7.48, 9.78, 0.13], "O46": [3.98, 4.35, 7.9], "O47": [4.36, 6.35, 4.48], "O48": [6.58, 3.48, 4.19], "O49": [6.21, 7.43, 2.85], "O50": [7.31, 10.29, 3.91], "O51": [8.21, 5.63, 8.79], "O52": [10.8, 1.52, 9.41], "O53": [7.52, 6.92, 0.5], "O54": [7.28, 5.79, 4.95], "O55": [7.12, 2.6, 1.53], "O56": [4.32, 2.18, 9.01], "O57": [5.87, 4.69, 10.51], "O58": [2.36, 0.46, 9.53], "O59": [0.76, 3.68, 10.27], "O60": [2.21, 8.35, 9.6], "O61": [2.5, 11.21, 5.72], "O62": [3.27, 2.7, 5.91], "O63": [0.99, 5.91, 0.66], "O64": [4.84, 1.06, 6.47], "O65": [6.5, 8.06, 8.6], "O66": [8.31, 7.91, 4.08], "O67": [3.19, 10.23, 2.58], "O68": [10.83, 6.69, 7.71], "O69": [9.93, 1.3, 1.49], "O70": [3.46, 3.32, 0.24], "O71": [1.38, 2.49, 1.76], "O72": [0.21, 10.65, 8.16], "O73": [9.12, 9.87, 2.11], "O74": [4.37, 1.33, 1.89], "O75": [9.16, 8.94, 8.51], "O76": [7.44, 1.4, 5.53], "O77": [3.6, 6.52, 1.88], "O78": [3.47, 8.83, 5.09], "O79": [0.75, 3.29, 4.92], "O80": [4.76, 11.59, 4.2], "O81": [8.56, 10.22, 5.97], "O82": [10.22, 3.71, 2.81], "O83": [2.68, 4.52, 3.42], "O84": [9.56, 3.7, 8.35], "O85": [0.22, 10.55, 10.66], "O86": [1.2, 8.28, 1.44], "O87": [1.98, 7.05, 3.89], "O88": [0.59, 10.74, 3.11], "O89": [9.6, 1.49, 7.09], "Si90": [9.81, 7.2, 3.74], "Si91": [3.15, 6.04, 3.4], "Si92": [1.84, 3.57, 6.14], "Si93": [4.4, 7.53, 5.61], "Si94": [0.8, 0.15, 9.53], "Si95": [2.78, 9.71, 6.39], "Si96": [9.0, 1.84, 5.51], "Si97": [4.45, 11.24, 2.57], "Si98": [10.89, 7.21, 0.93], "Si99": [6.84, 7.2, 4.36], "Si100": [6.62, 3.7, 2.58], "Si101": [10.59, 2.44, 8.05], "Si102": [8.58, 5.79, 1.21], "Si103": [3.05, 5.69, 7.61], "Si104": [5.96, 10.59, 0.13], "Si105": [7.14, 1.05, 9.25], "Si106": [7.87, 4.06, 8.36], "Si107": [10.3, 4.21, 4.35], "Si108": [3.53, 1.07, 5.26], "Si109": [7.45, 4.24, 5.35], "Ru110": [1.74, 9.05, 3.22]}}, "gap_in_hse06_ev": 4.63, "gap_in_r2scan_ev": 3.72, "levels": [{"charges": "+2/+1", "above_valence_edge_in_hse06_ev": 0.84, "below_conduction_edge_in_hse06_ev": 3.8, "notes_on_hse06": ["Here a carrier lies mainly on the film's atoms beyond the defect's first neighbours at charge +2, in a trap that the film has anyway or that the defect made."]}, {"charges": "+1/0", "above_valence_edge_in_hse06_ev": 0.5, "below_conduction_edge_in_hse06_ev": 4.13, "above_valence_edge_in_r2scan_ev": 0.23}, {"charges": "0/−1", "above_valence_edge_in_hse06_ev": 1.5, "below_conduction_edge_in_hse06_ev": 3.14, "above_valence_edge_in_r2scan_ev": 1.2}, {"charges": "−1/−2", "above_valence_edge_in_hse06_ev": 2.86, "below_conduction_edge_in_hse06_ev": 1.77, "above_valence_edge_in_r2scan_ev": 2.23}, {"charges": "+2/0", "above_valence_edge_in_hse06_ev": 0.67, "below_conduction_edge_in_hse06_ev": 3.96, "notes_on_hse06": ["Here a carrier lies mainly on the film's atoms beyond the defect's first neighbours at charge +2, in a trap that the film has anyway or that the defect made."]}], "vertical_levels": [{"from_charge": "+1", "to_charge": "0", "above_valence_edge_in_hse06_ev": 1.47, "below_conduction_edge_in_hse06_ev": 3.16}, {"from_charge": "0", "to_charge": "−1", "above_valence_edge_in_hse06_ev": 2.33, "below_conduction_edge_in_hse06_ev": 2.31}, {"from_charge": "−1", "to_charge": "0", "above_valence_edge_in_hse06_ev": 0.71, "below_conduction_edge_in_hse06_ev": 3.93}, {"from_charge": "−1", "to_charge": "−2", "above_valence_edge_in_hse06_ev": 4.12, "below_conduction_edge_in_hse06_ev": 0.51}, {"from_charge": "−2", "to_charge": "−1", "above_valence_edge_in_hse06_ev": 1.01, "below_conduction_edge_in_hse06_ev": 3.62}], "u_by_charge_in_hse06_ev": {"0": 1.0, "−1": 1.36}, "states_in_hse06": [{"charge": "+2", "unpaired_electrons": 4, "carriers": "some trapped elsewhere in the film", "lowest_of_the_charges_tried_at_fermi_levels": "below 0.67 eV", "correction_included_in_hse06_ev": 0.29, "bonds_of_the_added_Ru": "O at 1.88, O at 1.92, N at 2.00, O at 2.08, O at 2.18 Å", "new_bonds_between_anions": ["N37–N39 at 1.59 Å"], "atoms_with_most_spin": [{"atom": "Ru110", "spin": 2.95}, {"atom": "O67", "spin": 0.31, "from_the_added_atom_angstrom": 1.9, "bonds": "Si at 1.64, Ru at 1.92 Å"}, {"atom": "O88", "spin": 0.2, "from_the_added_atom_angstrom": 1.9, "bonds": "Ru at 1.88, Hf at 2.01, Hf at 2.35 Å"}, {"atom": "O86", "spin": 0.17, "from_the_added_atom_angstrom": 2.2, "bonds": "Si at 1.63, Ru at 2.18, Hf at 2.22 Å"}], "trapped_pairs": [{"what": "two holes, in a new bond", "mainly_on": [{"atom": "N37", "from_the_added_atom_angstrom": 4.6, "bonds": "N at 1.59, Si at 1.82, Si at 1.83, Hf at 2.37 Å"}, {"atom": "N39", "from_the_added_atom_angstrom": 3.7, "bonds": "N at 1.59, Si at 1.78, Hf at 2.25, Hf at 2.62 Å"}]}], "other_minima": [{"uncorrected_energy_over_this_in_hse06_ev": 0.42, "unpaired_electrons": 2}, {"uncorrected_energy_over_this_in_hse06_ev": 0.42, "unpaired_electrons": 4}], "unpaired_electrons_tried_in_either_method": [0, 2, 4], "starts": {"HSE06": 5, "r²SCAN": 19}, "largest_force_ev_per_angstrom": 0.039, "relaxed_positions_of_atoms_that_moved_over_0.15_angstrom": {"Hf5": [0.44, 8.44, 8.77], "Hf6": [5.2, 3.05, 7.36], "Hf13": [4.43, 0.13, 8.88], "Hf15": [6.42, 11.09, 5.85], "N22": [2.07, 5.59, 9.17], "N33": [4.51, 9.95, 7.38], "N37": [3.45, 7.36, 7.06], "N39": [2.24, 8.37, 6.87], "O40": [6.08, 7.77, 5.65], "O45": [7.44, 9.93, 0.24], "O46": [4.01, 4.62, 7.85], "O50": [7.24, 10.25, 4.04], "O51": [8.36, 5.59, 8.74], "O52": [10.87, 1.28, 9.18], "O54": [7.47, 5.72, 4.81], "O58": [2.46, 0.3, 9.33], "O59": [0.67, 3.51, 10.21], "O61": [2.61, 11.19, 5.86], "O65": [6.39, 7.81, 8.62], "O66": [8.42, 7.92, 4.19], "O67": [3.09, 10.14, 2.67], "O68": [10.84, 6.89, 7.56], "O72": [0.38, 10.37, 7.96], "O74": [4.17, 1.3, 1.95], "O75": [9.12, 9.02, 8.71], "O78": [3.9, 8.97, 5.01], "O85": [0.23, 10.41, 10.45], "O87": [2.11, 7.23, 3.94], "Si94": [0.92, -0.04, 9.33], "Si95": [3.23, 9.75, 6.33], "Si97": [4.32, 11.22, 2.65], "Si103": [2.85, 5.74, 7.63], "Ru110": [1.58, 9.13, 3.28]}}, {"charge": "+1", "unpaired_electrons": 3, "carriers": "on or beside the defect", "formation_energy_in_r2scan_ev": 8.55, "correction_included_in_hse06_ev": 0.01, "bonds_of_the_added_Ru": "O at 1.86, O at 1.90, N at 1.90, O at 1.94, O at 2.00 Å", "atoms_with_most_spin": [{"atom": "Ru110", "spin": 1.96}, {"atom": "O67", "spin": 0.3, "from_the_added_atom_angstrom": 1.9, "bonds": "Si at 1.65, Ru at 1.94 Å"}, {"atom": "N38", "spin": 0.2, "from_the_added_atom_angstrom": 1.9, "bonds": "Si at 1.73, Ru at 1.90, Hf at 2.19, Hf at 2.61 Å"}, {"atom": "O88", "spin": 0.15, "from_the_added_atom_angstrom": 1.9, "bonds": "Ru at 1.90, Hf at 2.00, Hf at 2.35 Å"}], "other_minima": [{"uncorrected_energy_over_this_in_hse06_ev": -0.23, "unpaired_electrons": 5, "carriers": "some trapped elsewhere in the film"}, {"uncorrected_energy_over_this_in_hse06_ev": -0.13, "unpaired_electrons": 1, "carriers": "some trapped elsewhere in the film"}, {"uncorrected_energy_over_this_in_hse06_ev": 0.15, "unpaired_electrons": 3, "carriers": "some trapped elsewhere in the film"}, {"uncorrected_energy_over_this_in_hse06_ev": 0.59, "unpaired_electrons": 1, "carriers": "some trapped elsewhere in the film"}, {"uncorrected_energy_over_this_in_hse06_ev": 1.1, "unpaired_electrons": 5, "carriers": "some trapped elsewhere in the film"}], "unpaired_electrons_tried_in_either_method": [1, 3, 5], "starts": {"HSE06": 6, "r²SCAN": 21}, "largest_force_ev_per_angstrom": 0.033, "relaxed_positions_of_atoms_that_moved_over_0.15_angstrom": {"Hf13": [4.08, 0.02, 9.18], "N33": [3.89, 9.94, 7.66], "N38": [10.8, 8.53, 4.06], "O58": [2.24, 0.58, 9.74], "O67": [3.08, 10.05, 2.63], "O74": [4.17, 1.22, 1.88], "O78": [3.63, 8.88, 5.25], "O86": [1.05, 8.42, 1.49], "O87": [2.03, 7.24, 3.79], "Si97": [4.31, 11.15, 2.59], "Ru110": [1.5, 9.07, 3.17]}}, {"charge": "0", "unpaired_electrons": 4, "carriers": "on or beside the defect", "lowest_of_the_charges_tried_at_fermi_levels": "above 0.67 eV and below 1.50 eV", "formation_energy_in_r2scan_ev": 8.78, "bonds_of_the_added_Ru": "O at 1.92, O at 1.94, N at 1.94, O at 2.07, O at 2.17 Å", "atoms_with_most_spin": [{"atom": "Ru110", "spin": 2.94}, {"atom": "O67", "spin": 0.27, "from_the_added_atom_angstrom": 1.9, "bonds": "Si at 1.63, Ru at 1.94 Å"}, {"atom": "O86", "spin": 0.17, "from_the_added_atom_angstrom": 2.2, "bonds": "Si at 1.63, Ru at 2.17, Hf at 2.24 Å"}, {"atom": "O88", "spin": 0.17, "from_the_added_atom_angstrom": 1.9, "bonds": "Ru at 1.92, Hf at 1.99, Hf at 2.32 Å"}], "other_minima": [{"uncorrected_energy_over_this_in_hse06_ev": 0.06, "unpaired_electrons": 2}], "unpaired_electrons_tried_in_either_method": [0, 2, 4], "starts": {"HSE06": 2, "r²SCAN": 15}, "largest_force_ev_per_angstrom": 0.027, "relaxed_positions_of_atoms_that_moved_over_0.15_angstrom": {"Hf11": [9.27, 11.12, 0.55], "Hf13": [4.06, 0.03, 9.22], "N23": [4.57, 9.83, 10.3], "N33": [3.87, 9.96, 7.72], "N38": [10.81, 8.52, 4.1], "O40": [6.11, 7.95, 5.55], "O58": [2.22, 0.57, 9.78], "O65": [6.47, 8.18, 8.7], "O67": [3.13, 10.09, 2.64], "O74": [4.19, 1.25, 1.88], "O78": [3.74, 8.91, 5.3], "O85": [0.07, 10.58, 10.72], "O87": [2.09, 7.22, 3.92], "Si93": [4.51, 7.53, 5.72], "Ru110": [1.57, 9.11, 3.26]}}, {"charge": "−1", "unpaired_electrons": 3, "carriers": "on or beside the defect", "lowest_of_the_charges_tried_at_fermi_levels": "above 1.50 eV and below 2.86 eV", "formation_energy_in_r2scan_ev": 9.98, "correction_included_in_hse06_ev": 0.24, "bonds_of_the_added_Ru": "O at 1.95, N at 1.98, O at 2.00, O at 2.14, O at 2.29 Å", "atoms_with_most_spin": [{"atom": "Ru110", "spin": 2.4}, {"atom": "O67", "spin": 0.2, "from_the_added_atom_angstrom": 2.0, "bonds": "Si at 1.60, Ru at 1.95 Å"}, {"atom": "N38", "spin": 0.1, "from_the_added_atom_angstrom": 2.0, "bonds": "Si at 1.71, Ru at 1.98, Hf at 2.15, Hf at 2.44 Å"}], "other_minima": [{"uncorrected_energy_over_this_in_hse06_ev": 0.36, "unpaired_electrons": 1}, {"uncorrected_energy_over_this_in_hse06_ev": 1.06, "unpaired_electrons": 5}], "unpaired_electrons_tried_in_either_method": [1, 3, 5], "starts": {"HSE06": 3, "r²SCAN": 20}, "largest_force_ev_per_angstrom": 0.024, "relaxed_positions_of_atoms_that_moved_over_0.15_angstrom": {"Hf11": [9.28, 11.14, 0.56], "Hf13": [4.06, 0.03, 9.24], "N23": [4.57, 9.84, 10.32], "N33": [3.86, 9.97, 7.74], "O40": [6.14, 7.93, 5.57], "O51": [8.1, 5.6, 8.67], "O58": [2.21, 0.57, 9.78], "O65": [6.44, 8.17, 8.73], "O74": [4.23, 1.27, 1.87], "O78": [3.8, 8.91, 5.33], "O85": [0.07, 10.58, 10.72], "O86": [1.23, 8.14, 1.29], "O87": [2.12, 7.16, 3.99], "Si93": [4.54, 7.52, 5.74], "Ru110": [1.61, 9.13, 3.31]}}, {"charge": "−2", "unpaired_electrons": 4, "carriers": "on or beside the defect", "lowest_of_the_charges_tried_at_fermi_levels": "above 2.86 eV", "formation_energy_in_r2scan_ev": 12.21, "correction_included_in_hse06_ev": 0.62, "bonds_of_the_added_Ru": "N at 2.12, O at 2.12, O at 2.21, O at 2.24, O at 2.44 Å", "atoms_with_most_spin": [{"atom": "Ru110", "spin": 3.28}, {"atom": "N38", "spin": 0.15, "from_the_added_atom_angstrom": 2.1, "bonds": "Si at 1.70, Hf at 2.06, Ru at 2.12, Hf at 2.56 Å"}, {"atom": "O67", "spin": 0.12, "from_the_added_atom_angstrom": 2.1, "bonds": "Si at 1.64, Ru at 2.12, Hf at 2.20 Å"}, {"atom": "O86", "spin": 0.1, "from_the_added_atom_angstrom": 2.2, "bonds": "Si at 1.62, Hf at 2.16, Ru at 2.21 Å"}], "other_minima": [{"uncorrected_energy_over_this_in_hse06_ev": 0.21, "unpaired_electrons": 2}], "unpaired_electrons_tried_in_either_method": [0, 2, 4], "starts": {"HSE06": 2, "r²SCAN": 23}, "largest_force_ev_per_angstrom": 0.039, "relaxed_positions_of_atoms_that_moved_over_0.15_angstrom": {"Hf3": [9.35, 10.15, 4.13], "Hf4": [1.14, 0.8, 3.29], "Hf11": [9.64, 11.03, 0.63], "Hf19": [6.99, 9.16, 2.26], "N23": [4.45, 9.88, 10.18], "N28": [9.11, 3.45, 5.08], "N32": [7.02, 3.89, 6.88], "N35": [5.45, 10.39, 1.83], "N36": [10.23, 0.72, 4.38], "N38": [10.69, 8.59, 4.12], "O40": [6.09, 7.84, 5.53], "O43": [2.88, 1.8, 3.95], "O44": [8.54, 0.22, 9.81], "O45": [7.19, 9.59, 0.18], "O50": [7.13, 10.14, 3.97], "O52": [10.68, 1.43, 9.22], "O54": [7.38, 5.66, 4.89], "O57": [5.74, 4.61, 10.53], "O58": [2.27, 0.55, 9.41], "O61": [2.61, 11.29, 5.65], "O62": [3.31, 2.75, 6.06], "O64": [4.96, 1.18, 6.44], "O67": [2.83, 10.84, 2.7], "O69": [9.61, 1.56, 1.09], "O71": [1.34, 2.28, 1.94], "O72": [0.24, 10.64, 7.87], "O73": [8.84, 9.94, 2.13], "O74": [4.41, 1.47, 1.84], "O76": [7.7, 1.27, 5.22], "O78": [3.75, 8.89, 5.16], "O82": [10.3, 4.04, 2.74], "O83": [2.58, 4.67, 3.34], "O85": [0.18, 10.38, 10.27], "O86": [1.23, 8.17, 1.24], "O88": [0.31, 10.87, 1.97], "O89": [9.69, 1.5, 6.91], "Si94": [0.75, 0.11, 9.29], "Si96": [9.25, 1.74, 5.29], "Si97": [4.37, 11.41, 2.6], "Si104": [5.8, 10.53, 0.16], "Si108": [3.66, 1.19, 5.31], "Si109": [7.54, 4.1, 5.3], "Ru110": [1.6, 9.18, 3.17]}}]}